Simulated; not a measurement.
{"step": "CCCHCHO* → CHCHCC* + O*", "face": "Ir(100)", "about": "Part of a network of reactions for the thermal atomic layer deposition of Ir on itself. The slab was cut from the crystal at rev-vdW-DF2's lattice (a = 3.859 Å), and is 7.7 Å thick, with its lowest 60% of atoms held. In rev-vdW-DF2 its surface energy is 22% above that of the lowest face that was tried, (111). In rev-vdW-DF2's tests of this slab with Cl, CO and an adatom, a finer k-mesh than the energies' moved an energy of adsorption by up to 0.009 eV (0.5%), a wider cell (where the site was the same) by 0.02 eV (0.9%), and more held layers by 0.06 eV (3.3%), where the percentages are of those energies' mean size. This face is as it was cut. A real clean Ir(100) takes on a denser, nearly hexagonal top layer, which many adsorbates undo, and which wasn't calculated.", "method": "Plane-wave PAW DFT in our DFT code. rev-vdW-DF2 made the structures and vibrations, from starts that learned potentials proposed, and r²SCAN+rVV10, optB88-vdW and RPBE are single points on those structures. optB88-vdW is close kin to rev-vdW-DF2, so their agreement shows little, and RPBE has no dispersion, so it binds large fragments too weakly. A star marks what is adsorbed. Each fragment is alone in its cell on a clean face, where a film that grows is crowded and rough. Energies are electronic, with no zero-point energy unless they say so. The slab is Ir80, with its lowest 48 atoms held, in a cell of 1.19 nm² by 25 Å, with a dipole correction. Its k-mesh is 2×2 shifted for structures and 3×3 shifted for energies, which are extrapolated from a Gaussian smearing of 0.2 eV. Each energy had a search for lower electronic states. rev-vdW-DF2's also tested for a magnet, and the other methods have spin only where it found one. Wavenumbers are with the slab held still, so by the reduced mass the stretch of a bond to one of its atoms is too low, by up to about half where that atom is much the lighter. Reactants and products are each at their lowest found, and apart, from runs that aren't among those timed here. Atoms count as bonded within 1.22 times the sum of their covalent radii plus 0.1 Å, and hollows of different stacking aren't told apart.", "search": "The learned potential PET-MAD began 18 scans and 40 guesses with the bonds half made, and refined the lowest, which it also tried at 24 other places. Another learned potential climbed from 32 copies of the lowest tops. DFT tried 2 of the lowest paths, and a lower one may exist. Moves between sites and conformers are taken to be faster than the step. One calculator jumped between all these structures, which is the likely cause of any warning on its trajectory's energy.", "known_errors": ["Against 15 barriers of small molecules on Ru, Rh, Ir and NiAl, derived from measurements (three are those of functionals that match molecular beams, one of them RPBE), the mean absolute error was 0.41 eV (46% of the mean size) in rev-vdW-DF2, 0.50 (55%) in r²SCAN+rVV10, 0.35 (39%) in optB88-vdW and 0.16 (18%) in RPBE. On average rev-vdW-DF2 put the 7 from the gas 0.56 eV (77%) too low, the 5 splittings on the surface 0.29 eV (31%) too low and the 3 recombinations 0.28 eV (22%) too high. In rev-vdW-DF2, 29 differences between them of over 0.2 eV (0.87 on average) were 58% off, and 86% had the right sign. So rev-vdW-DF2 missed our pass mark (0.2 eV and 25%, with differences under 50% off and 85% right in sign). RPBE met it. Trends between faces are barely tested. No measured case had a halogen, a precursor or a large ligand, or was on Mo or a silicide.", "A random 162 steps were searched again on PET-MAD alone, about three times as hard and from another seed. In rev-vdW-DF2 its top was over 0.1 eV lower (about 14% of a typical barrier) in 24, and that much higher in 11. Only 10 of the lower ones were converged saddles that lead to the products, and those were at most 0.5 eV lower.", "As a test of the program alone, VASP made r²SCAN+rVV10 single points on the same structures for 1099 steps of smaller fragments without spin. Its barriers differed from our DFT code's by a mean 0.004 eV (0.6% of their mean size), and by at most 0.03."], "outcome": "The top is a saddle that was converged on DFT's forces, with a negative curvature along its mode. DFT relaxations from its two sides gave the structures before and after it. Those could stop at 0.05 eV/Å, so either may be a shelf and no true minimum.", "top_above_the_reactants_eV": {"rev-vdW-DF2": 0.87, "r²SCAN+rVV10": 0.88, "optB88-vdW": 0.84, "RPBE": 0.97, "range": "0.13 eV, 15% of their mean size (0.04 eV without RPBE)"}, "reaction_energy_eV": {"rev-vdW-DF2": -0.26, "r²SCAN+rVV10": -0.33, "optB88-vdW": -0.25, "RPBE": -0.21, "range": "0.12 eV, 46% of their mean size (0.08 eV without RPBE)", "signs": "agree"}, "rates": {"about": "By transition-state theory, at kT/h over the highest in free energy of the top and the two sides, with no tunnelling, diffusion or count of equivalent paths. Where two fragments meet, a constant is per site, and is to be multiplied by both coverages. The adsorbate's atoms vibrate harmonically on a rigid slab, with imaginary modes and those under 50 cm⁻¹ raised to that, which understates the entropy of what is loosely bound.", "°C": [200, 300, 400], "forward": {"rev-vdW-DF2_zero_point_change_to_the_top_eV": -0.05, "rev-vdW-DF2_prefactor_over_the_top_at_300_°C_per_s": "4.9e+12", "log10_rate_constant_per_s": {"rev-vdW-DF2": [3.9, 5.5, 6.6], "r²SCAN+rVV10": [3.8, 5.4, 6.5], "optB88-vdW": [4.3, 5.8, 6.8], "RPBE": [2.9, 4.6, 5.9], "range": [1.4, 1.2, 0.9], "range_without_RPBE": [0.5, 0.4, 0.3]}}, "backward": {"rev-vdW-DF2_zero_point_change_to_the_top_eV": -0.01, "rev-vdW-DF2_prefactor_over_the_top_at_300_°C_per_s": "3.6e+12", "log10_rate_constant_per_s": {"rev-vdW-DF2": [0.6, 2.7, 4.2], "r²SCAN+rVV10": [-0.3, 2.0, 3.6], "optB88-vdW": [1.0, 3.1, 4.5], "RPBE": [0.1, 2.3, 3.8], "range": [1.3, 1.1, 0.9], "range_without_RPBE": [1.3, 1.1, 0.9]}}}, "in_rev-vdW-DF2": {"apart": {"CCCHCHO*": "C to 2 Ir (×2); C to 1 Ir (×2); O to 1 Ir", "CHCHCC*": "C to 2 Ir (×3); C to 1 Ir", "O*": "O to 2 Ir"}, "along_the_path": {"before": {"eV_against_the_top_on_the_structures_mesh": -0.76, "parting_C5–O7_Å": 1.42, "bonded": "C to 2 Ir (×2); C to 1 Ir (×2); O to 2 Ir"}, "top": {"eV_against_the_top_on_the_structures_mesh": 0.0, "parting_C5–O7_Å": 2.23, "bonded": "C to 2 Ir (×2); C to 1 Ir (×2); O to 2 Ir"}, "after": {"eV_against_the_top_on_the_structures_mesh": -0.31, "parting_C5–O7_Å": 3.09, "bonded": "C to 2 Ir (×3); C to 1 Ir; O to 2 Ir"}}, "at_the_top": {"bonds_to_the_slab_Å": {"C1–Ir(s)": [1.96, 1.99], "C2–Ir(s)": [2.03, 2.13], "C3–Ir(s)": [2.16], "C5–Ir(s)": [1.96], "O7–Ir(s)": [1.92, 2.03]}, "own_bonds_Å": {"C1–C2": 1.42, "C2–C3": 1.45, "C3–H4": 1.1, "C3–C5": 1.47, "C5–H6": 1.1}, "bader_charge_e": -1.16, "bader_charges_e": {"C1": -0.27, "C2": -0.22, "C3": -0.05, "H4": 0.09, "C5": -0.07, "H6": 0.09, "O7": -0.74}, "work_function_eV": {"clean": 5.81, "with_it": 5.32}, "d_band_centre_of_the_bonded_atoms_when_clean_eV": -2.02, "largest_move_of_a_slab_atom_Å": 0.26, "wavenumbers_cm-1": "191i 195 272 366 409 440 479 489 497 550 597 652 715 827 931 1053 1124 1204 1333 3001 3015", "structure_Å": "C1 0.00 0.00 1.24; C2 -0.05 1.40 1.48; C3 0.85 2.37 2.07; H4 1.51 2.05 2.89; C5 0.68 3.81 1.88; H6 0.51 4.47 2.75; O7 -1.50 3.51 1.50; Ir(s) -1.43 -0.80 0.12; Ir(s) 1.35 -0.87 0.11; Ir(s) -1.55 1.93 0.22; Ir(s) 1.45 1.89 0.05; Ir(s) 1.27 4.59 0.18; Ir(s) -1.48 4.78 0.07"}}, "run_times": ["a search for a fragment's poses with the learned potential PET-MAD (87 atoms): 528 s on 16 vCPUs (Intel Xeon).", "a search for a step's saddles with the learned potential PET-MAD (87 atoms): 1,121 s on 16 vCPUs (AMD EPYC).", "rev-vdW-DF2 search for a saddle and its ends in our DFT code, with the learned potential PET-MAD choosing the steps (87 atoms): 964 s on 16 vCPUs (AMD EPYC).", "rev-vdW-DF2 relaxation of a slab in our DFT code (80 atoms): 58 s on 16 vCPUs (Intel Xeon).", "rev-vdW-DF2 single point on a slab in our DFT code, with a search for lower electronic states, 3 runs (80 to 87 atoms): 29 to 1,337 s each on 16 vCPUs (AMD EPYC, Intel Xeon).", "r²SCAN+rVV10 single point on a slab in our DFT code, with a search for lower electronic states, 2 runs (80 to 87 atoms): 193 to 293 s each on 16 vCPUs (AMD EPYC).", "optB88-vdW single point on a slab in our DFT code, with a search for lower electronic states, 2 runs (80 to 87 atoms): 49 to 77 s each on 16 vCPUs (AMD EPYC).", "RPBE single point on a slab in our DFT code, with a search for lower electronic states, 2 runs (80 to 87 atoms): 56 to 64 s each on 16 vCPUs (AMD EPYC).", "searches for saddles and their ends with a learned potential, and not DFT (87 atoms): 17 s on one shared H100.", "rev-vdW-DF2 force constants of an adsorbate by finite differences in our DFT code, 2 runs (87 atoms): 495 to 930 s each on 16 vCPUs (AMD EPYC, Intel Xeon)."]}